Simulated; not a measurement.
{"formula": "MnIBr2", "space_group": "Cm", "property": "electric field gradients and quadrupole couplings", "method": {"name": "r²SCAN+U+rVV10 (U = 1.7 eV on Mn)", "program": "dft", "known_error": "In our tests on 74 crystals, none a known magnet or with a U, 83 quadrupole couplings lay typically 10% from the measured ones, but small ones can be far off, and in four salts with nearly degenerate d orbitals Fe's Mössbauer splittings were mostly 1.6 to 3 times too large."}, "notes": ["The gradients are for atoms at rest. Vzz is the tensor's principal value of largest size. A coupling is the size of eQVzz/h, for the isotope's tabulated quadrupole moment Q (Stone, IAEA, INDC(NDS)-0833, 2021). A site's number counts its element's sites in the structure's order.", "Spin–orbit coupling is left out, which can move the gradients at and beside I. In our tests it moved some heavy elements' by next to nothing, and Bi's in Bi₂Se₃ by over half.", "The gradients are those of the magnetic state, whose order, uneven filling of the orbitals or slight distortion can give a site a gradient or an asymmetry that the structure's symmetry forbids. Where it makes a site's atoms differ, the largest is given. An NQR line leaves out the hyperfine field of that order, which would split it.", "The remaining notes are on the crystal's structure and ground state.", "r²SCAN+U+rVV10 can choose the wrong magnetic order, or give one to a crystal that really has none."], "caution": "Some of these results are doubtful; see the notes after them.", "structure": {"cell": {"a": 6.594, "b": 11.429, "c": 6.408, "beta": 94.43}, "sites": [["Mn", "4b", 0, 0.1613, 0], ["I", "4b", 0.149, 0.3314, 0.7284], ["Br", "2a", 0.1368, 0, 0.7589], ["Br", "2a", 0.8551, 0, 0.2251], ["Br", "4b", 0.3332, 0.1749, 0.2213]], "relaxed_in": "r²SCAN+U+rVV10 (U = 1.7 eV on Mn)", "starting_structure": "a calculated one from the Alexandria database"}, "values": {"sites": {"Mn": {"Vzz_1e21_V_per_m2": -1.55, "asymmetry": 0.57, "isotope": "55Mn", "quadrupole_coupling_size_MHz": 12.3, "highest_NQR_line_MHz": 3.51}, "I": {"Vzz_1e21_V_per_m2": -47.5, "asymmetry": 0.41, "isotope": "127I", "quadrupole_coupling_size_MHz": 790, "highest_NQR_line_MHz": 230}, "Br1": {"Vzz_1e21_V_per_m2": -24.3, "asymmetry": 0.72, "Vzz_axis": "at 83° to its shortest bond (to Mn)", "isotope": "79Br", "quadrupole_coupling_size_MHz": 181, "highest_NQR_line_MHz": 98.0}, "Br2": {"Vzz_1e21_V_per_m2": -24.9, "asymmetry": 0.39, "Vzz_axis": "at 89° to its shortest bond (to Mn)", "isotope": "79Br", "quadrupole_coupling_size_MHz": 186, "highest_NQR_line_MHz": 95.3}, "Br3": {"Vzz_1e21_V_per_m2": -26.1, "asymmetry": 0.55, "Vzz_axis": "at 90° to its shortest bond (to Mn)", "isotope": "79Br", "quadrupole_coupling_size_MHz": 195, "highest_NQR_line_MHz": 102}}}, "ground_state": {"method": "r²SCAN+U+rVV10", "program": "dft", "energy_above_hull_meV_per_atom": 184, "magnetic_order": "ferromagnetic"}, "notes_on_the_results": {"notes": ["By Löwdin's projections, Br1's p orbital along the axis of Vzz holds 1.94 electrons, and the two across it 1.77 each on average; Br2's p orbital along the axis of Vzz holds 1.95 electrons, and the two across it 1.76 each on average; Br3's p orbital along the axis of Vzz holds 1.95 electrons, and the two across it 1.76 each on average. These counts move charge from anions to cations, so they compare only between sites with like neighbours, and to about 0.03 electron. In our tests an imbalance of under 0.2 electron followed the gradient poorly.", "At Mn and I, a coarser mesh of k-points may change the gradient by up to a quarter, or by 0.04 × 10²¹ V/m² where it is small.", "The remaining notes are on the crystal's structure and ground state.", "The electrons with a U may settle in several states, and this is the lowest that a search found in this cell.", "The crystal comes out as a metal with its U, which suits insulators: a U favours moments, and an order of charges or orbitals that would open a gap can be missed."]}, "run_times": {"this_property": ["r²SCAN+U+rVV10 single point with electric field gradients, 2 runs (8 atoms, spin-polarised): 3.8 min (800 k-points) and 6.9 min (1,760 k-points) on 16 vCPUs (Intel Xeon).", "r²SCAN+U+rVV10 single point (8 atoms, 448 k-points, spin-polarised): 1.9 min on 16 vCPUs (Intel Xeon).", "Together these used 3.3 vCPU-hours."]}}